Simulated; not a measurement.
{"compound": "Ga2(C4H10N2O2)(Me)4", "formula": "C8H22Ga2N2O2", "g_per_mol": 317.7, "ligands_with_charges_guessed_from_their_bond_lengths": {"C4H10N2O2": "CN([O-])CCN(C)[O-], bound by 2 N and 2 O to 2 metal atoms", "Me": "[CH3-], bound by 1 C"}, "crystal": "The start is a measured structure (at 153 K, Bösing et al., 2008, doi:10.1039/b718268f; COD 7003667). As it's used here, it's in Pbcn and is made of molecules, with 4 C8H22Ga2N2O2 in a primitive cell.", "method": "Plane-wave PAW DFT in VASP 6.6.1, at 520 eV, without spin–orbit coupling. rev-vdW-DF2 relaxed the crystal, with its cell and in its starting symmetry unless a mode at Γ proved clearly unstable, and the free molecule. r²SCAN-D4, r²SCAN+rVV10 and, in all but the dearest crystals, PBE0-D4 are single points on those structures. The compound is taken to stay this crystal and to evaporate whole: melting, other crystal forms, the loss of a ligand and decomposition weren't calculated, so a value doesn't show that it can be sublimed. Each molecule is in a cube that keeps it over 9 Å from its images, with a dipole correction. The crystal's k-mesh is 2×2×1 for its energies, in a primitive cell of 7.5×10.9×16.2 Å, and repeats over at least 10.5 Å for its relaxation. PBE0's exact exchange is cut off at 7 Å in both phases. No larger or smaller molecule was tried in the vapour. Its vibrations weren't calculated, so it has no vapour pressure, and the crystal's stability is untested.", "known_errors": ["In a check against measurements, rev-vdW-DF2 met our marks for enthalpies and temperatures, but missed our mark for changes between like compounds. They're mostly halides, carbonyls, cyclopentadienyls and β-diketonates, with no amide or alkoxide. Some vibrations, single points and gases' shapes were redone after its first scores.", "On 69 measured crystals the enthalpy's mean error was 13% in rev-vdW-DF2, 13% in r²SCAN-D4, 19% in r²SCAN+rVV10 and 11% in PBE0-D4, with biases of +8%, +3%, +17% and +3%. Part of that is the measurements', as two of one compound differ by 13% on average, in the 39 that have several. In rev-vdW-DF2 the change between 92 like pairs was off by 14 kJ/mol (81% of its mean size), with the right sign in 40 of the 53 changes of 10 kJ/mol or more.", "On 29, the kelvins at which a measured pressure is reached were off by 8%, 12%, 8% and 12%, in that order of methods, and the pressures by a mean 1.0, 1.6, 1.0 and 1.7 powers of ten. For the 16 metal-organics, hypothetical packings included, log10 of the calculated pressure over the measured one averaged +1.2, +1.9, +0.1 and +2.4, and 9 M(acac)3's entropies of sublimation were 12 to 20% too high, which r²SCAN+rVV10's high enthalpies offset.", "Hypothetical packings were off by 24% in 25 enthalpies and 15% in 6 temperatures, in rev-vdW-DF2. The worst temperature, ZrBr4's, was off by -44%.", "A second DFT program, our DFT code, repeated 44 early crystals' static energies on the same structures. It differed by a mean 1.5% in r²SCAN+rVV10, but was always lower in rev-vdW-DF2: by 4 to 7% for compounds with carbon, and by up to 18% for halides.", "In small crystals, 680 eV (six tested) or finer grids (five) moved the static energies by 0.6% at most. Another 3 Å on the least vacuum and the mesh's least repeat (eleven) moved them by up to 0.3%, or 2% in SbI3. A larger cell for the vibrations moved six crystals' entropies by up to 1.6%, and their lowest optical modes by up to 7%, but in 39 whose first cell had forces of over 0.04 eV/Å it moved the entropy by up to 6%, and in 17 of those a low mode by 10 to 58%. ", "For a random 30 early molecules of over 35 atoms, a longer search of the gas's shapes, from another seed, gained at most 0.6 kJ/mol (0.3% of the static energy). "], "spin": {"net_unpaired_electrons": "0", "about": "No other spin of the crystal's own molecule was calculated."}, "sublimation": [{"change": "Ga2(C4H10N2O2)(Me)4, crystal → Ga2(C4H10N2O2)(Me)4, gas", "static_energy_kJ_per_mol": {"rev-vdW-DF2": 106.3, "r²SCAN-D4": 103.3, "r²SCAN+rVV10": 110.8, "PBE0-D4": 104.4, "range": "7.5 kJ/mol, 7% of their mean size"}, "enthalpy_at_298_K_kJ_per_mol_guessed_as_2RT_less": {"rev-vdW-DF2": 101.4, "r²SCAN-D4": 98.3, "r²SCAN+rVV10": 105.8, "PBE0-D4": 99.4, "range": "7.5 kJ/mol, 7% of their mean size"}}], "parts_of_the_first_static_energy_kJ_per_mol": {"parting_the_rigid_molecules_in_rev-vdW-DF2": 109.6, "their_relaxing_in_the_gas_in_rev-vdW-DF2": -3.2, "the_D4_term_of_r²SCAN-D4": 59.3, "the_D4_term_of_PBE0-D4": 96.6}, "in_rev-vdW-DF2": {"mean_bonds_Å": {"measured": {"Ga–O": 1.901, "Ga–C": 1.974, "Ga–N": 2.058}, "relaxed_crystal": {"Ga–O": 1.93, "Ga–C": 1.976, "Ga–N": 2.088}, "gas": {"Ga–O": 1.932, "Ga–C": 1.973, "Ga–N": 2.103}}, "crystal": {"density_g_per_cm3": 1.594, "short_contacts_between_molecules_Å": {"H···H": 2.18, "C···H": 2.78, "O···H": 2.62, "Ga···C": 4.24}, "space_group": "Pbcn", "hall_symbol": "-P 2n 2ab", "cell_Å_and_degrees": [10.905, 7.496, 16.191, 90.0, 90.0, 90.0], "fractional_sites": "Ga 0.0698 0.6721 0.8536; O 0.1503 0.6949 0.7480; N 0.9117 0.8023 0.8129; C 0.8219 0.8233 0.8803; C 0.9422 0.9798 0.7773; C 0.1403 0.8401 0.9355; C 0.0338 0.4165 0.8671; H 0.7399 0.8920 0.8566; H 0.8635 0.9006 0.9309; H 0.7966 0.6901 0.9027; H 0.9574 0.0724 0.8291; H 0.8600 0.0261 0.7437; H 0.2344 0.8000 0.9518; H 0.0852 0.8403 0.9926; H 0.1440 0.9774 0.9111; H 0.1139 0.3402 0.8453; H 0.0138 0.3787 0.9314; H 0.9548 0.3829 0.8277"}, "gas": {"Ga2(C4H10N2O2)(Me)4": {"search": "The learned potential OrbMol-v2 relaxed 16 shaken starts, with any groups turned, and no other isomer tried. DFT relaxed the shape that it has in the crystal's start, and the potential's lowest. They ended within 0.3 kJ/mol.", "ligand_atoms_at_bonding_distance": "Ga has 2 C and 1 N and 1 O (×2)", "dipole_D": 3.91, "structure_Å": "Ga -0.738 1.224 -1.220; Ga 1.134 -1.370 0.608; O -1.271 -0.597 -0.855; O 1.426 0.540 0.615; N 0.265 1.384 0.621; N -0.949 -1.131 0.438; C 0.790 2.747 0.816; C -1.633 -2.436 0.489; C -0.609 1.005 1.761; C -1.489 -0.229 1.487; C -2.326 2.396 -1.042; C 0.631 1.269 -2.628; C 1.421 -2.061 2.443; C 1.763 -2.154 -1.079; H 1.322 2.808 1.779; H -0.043 3.465 0.789; H 1.493 2.957 0.001; H -2.721 -2.291 0.385; H -1.397 -2.933 1.442; H -1.268 -3.040 -0.351; H -1.265 1.860 1.985; H 0.059 0.840 2.624; H -1.579 -0.808 2.419; H -2.501 0.062 1.157; H -3.073 2.118 -1.801; H -2.071 3.455 -1.200; H -2.809 2.299 -0.056; H 0.328 0.618 -3.461; H 0.778 2.285 -3.024; H 1.584 0.897 -2.227; H 2.469 -1.894 2.736; H 1.227 -3.143 2.506; H 0.788 -1.552 3.186; H 2.761 -1.760 -1.322; H 1.834 -3.250 -1.021; H 1.076 -1.880 -1.892"}}}, "run_times": ["r²SCAN single point on a molecule, to choose its spin, in VASP (36 atoms): 69 s on 16 vCPUs (Intel Xeon).", "rev-vdW-DF2 relaxation of a crystal and its cell in VASP (144 atoms): 762 s on 16 vCPUs (AMD EPYC).", "single points on a crystal, up to r²SCAN+rVV10, in VASP (144 atoms): 422 s on 16 vCPUs (AMD EPYC).", "single points on a crystal, up to PBE0, in VASP (144 atoms): 2,102 s on 16 vCPUs (AMD EPYC).", "rev-vdW-DF2 single point on a molecule in its crystal's shape, in VASP (36 atoms): 115 s on 16 vCPUs (AMD EPYC).", "a search of a molecule's shapes, with the learned potential OrbMol-v2 (36 atoms): 59 s on 8 vCPUs (AMD EPYC).", "rev-vdW-DF2 relaxation of a molecule in VASP, 2 runs (36 atoms): 339 to 444 s each on 16 vCPUs (AMD EPYC).", "single points on a molecule, up to r²SCAN+rVV10, in VASP (36 atoms): 562 s on 16 vCPUs (AMD EPYC).", "single points on a molecule, up to PBE0, in VASP (36 atoms): 433 s on 16 vCPUs (Intel Xeon)."]}